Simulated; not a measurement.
{"formula": "Pt6GaSn", "space_group": "P4/mmm", "property": "optical response and colour of a metal", "method": {"name": "r²SCAN", "program": "dft", "known_error": "In our tests on 21 metals, its reflectance near 633 nm missed the measured one by 4 percentage points in the median, but by 19 to 28 in copper, TiN and AuAl₂, and in an earlier test by 38 in VN."}, "notes": ["The spectrum is that of independent particles, without local fields or spin–orbit coupling. The free electrons' damping isn't calculated, but taken as 0.1 eV. The transitions between bands are smeared by 0.1 eV, and their lifetimes, which would smooth peaks and dips, are left out.", "A reflectance is a flat surface's at normal incidence, and the colour is that of its mirror reflection in daylight. They and ε are means over polarisations. The film is free-standing and has that mean ε, and the sunlight is AM1.5G. The sphere is far smaller than the wavelength, and a value for a range is a mean over photon energy.", "The lowest plasmon is taken as the first energy at which ε₁ rises through zero with an ε₂ under 2, or under 5 if that zero is sharp. The strongest peak of energy loss can lie far higher. Over 8 eV ε₁ often grazes zero, so the plasmon can be many eV wide, and another zero could have counted. Its energy hasn't been tested against measurement."], "caution": "The crystal's structure or ground state is in some doubt; see the notes after the results.", "values": {"unscreened_plasma_energy_of_free_electrons_eV": 2.74, "least_unscreened_plasma_energy_over_polarisations_eV": 2.67, "polarisation_of_plasmon_and_onset": "none, as they are those of the mean ε", "lowest_plasmon_eV": 21.1, "interband_onset_eV": null, "reflectance_percent": {"450 nm": 63, "550 nm": 63, "633 nm": 64, "650 nm": 64}, "permittivity_at_633_nm": {"ε1": 9.8, "ε2": 48}, "interband_ε2": {"0.5 eV": 11, "0.75 eV": 17, "1 eV": 24, "1.25 eV": 31, "1.5 eV": 32, "2 eV": 46, "3 eV": 18, "5 eV": 8.4}, "colour_CIELAB": {"L*": 84, "a*": -1, "b*": 1, "C*": 1}, "sunlight_absorbed_by_an_opaque_piece_percent": 41, "daylight_through_a_10_nm_film_percent": 10, "width_of_hyperbolic_range_eV": 0.0, "absorption_of_a_small_sphere_in_water_um2_per_um3": {"400 to 700 nm": 9.3, "700 to 1350 nm": 2.1}, "mean_interband_ε2_from_800_to_2500_nm": 23}, "structure": {"cell": {"a": 3.969, "c": 7.929}, "sites": [["Pt", "1a", 0, 0, 0], ["Pt", "1b", 0, 0, 0.5], ["Pt", "4i", 0, 0.5, 0.2411], ["Ga", "1c", 0.5, 0.5, 0], ["Sn", "1d", 0.5, 0.5, 0.5]], "relaxed_in": "r²SCAN", "starting_structure": "a calculated one from the Alexandria database"}, "ground_state": {"method": "r²SCAN", "program": "dft", "energy_above_hull_meV_per_atom": 3, "magnetic_order": "none"}, "notes_on_the_results": {"notes": ["The DFT code found the electrons' ground state again for the spectrum, with its own PAW datasets, at the structure that an earlier build had relaxed. The spectrum's ε₁ includes, at each photon energy, the part from the empty bands above those that are summed, and from the atoms' cores where their datasets allow that.", "The free electrons' plasma energy is 2.74 eV (2.8 across c and 2.7 along c). The mean ε₁ first rises through zero at 0.43 eV, but with an ε₂ of 21 that is too damped to count as a plasmon. The lowest zero that is sharp, or has little loss, is the plasmon at 21.10 eV.", "Up to 8 eV, the mean ε₂ of the transitions between bands has local peaks of 49 at 1.9 eV and 7.9 at 6.7 eV. It is already over 1 at 0.3 eV, the lowest energy that is looked at, so no onset is given. A clear window, in which it stays under 1 just above the plasmon, is looked for only where the plasmon lies under 5 eV.", "The absorption of a small sphere of it in water has no strong, clear peak between 0.5 and 5 eV, but rises to 55 μm² per μm³ by 5 eV. The sphere's plasmon needs ε₁ near −3.5 and a small ε₂.", "From 5.71 eV to 6.07 eV, ε₁ is negative for one polarisation and positive for another, and that is the widest of several such stretches. But to count as hyperbolic it has to be larger in size than ε₂ in both, and no such range is 0.05 eV wide. Within that stretch it comes nearest at 5.92 eV, where ε is 0.25 + 6.9i across c and −0.20 + 6.8i along c.", "ε₁ only grazes zero at the plasmon of 21.10 eV, so a small change in ε₁ would remove that crossing. At energies just above the plasmon it stays under 0.01, and it turns negative again at 21.19 eV. Its widest positive stretch after that is from 22.72 eV to the spectrum's end, at 24.00 eV.", "The remaining notes are on the crystal's structure and ground state.", "Learned potentials relaxed some other structures of this formula and put them higher, and DFT didn't calculate them, so one may still be lower."]}, "run_times": {"this_property": ["r²SCAN single point with independent-particle optics (8 atoms, 486 k-points, 70 empty bands, k·p interpolation between the k-points): 49 s on 16 vCPUs (Intel Xeon)."]}}